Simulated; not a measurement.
{"formula": "Mg3Ga4Al7", "space_group": "C2/m", "property": "Bader charges", "method": {"name": "r²SCAN, with Bader's analysis of the density", "program": "our DFT code", "known_error": "In our tests on over 100 crystals, our DFT code's and VASP's mean charges of an element differed by 0.01 e in the median, and by about 0.3 e at most, in perchlorates, where our DFT code's match a calculation with all the electrons."}, "notes": ["Sites are numbered by element in the order of the structure's list, and are given only where an element's atoms differ by 0.05 e or more.", "A Bader charge is not an oxidation state: in a salt it's usually smaller, and in an alloy it also counts how the atoms share the space.", "Our own script averages the atoms' charges, and gives any maximum of the density on a bond between two like atoms of a non-metal or metalloid to those atoms.", "Electrons between the atoms, as in an electride, count as an atom's unless the density has a maximum there."], "structure": {"cell": {"a": 15.709, "b": 4.016, "c": 9.47, "beta": 121.56}, "sites": [["Mg", "2a", 0, 0, 0], ["Mg", "4i", 0.3244, 0, 0.3177], ["Ga", "4i", 0.1037, 0, 0.8254], ["Ga", "4i", 0.3335, 0, 0.7445], ["Al", "2c", 0, 0, 0.5], ["Al", "4i", 0.1703, 0, 0.4403], ["Al", "4i", 0.3031, 0, 0.9783], ["Al", "4i", 0.4761, 0, 0.6863]], "relaxed_in": "r²SCAN", "starting_structure": "a calculated one from the Alexandria database"}, "values": {"mean_charges_e": {"Mg": 1.55, "Ga": -2.19, "Al": 0.59}, "charges_of_unlike_sites_e": {"Al1": 0.38, "Al2": 0.42, "Al3": 0.96, "Al4": 0.48}, "mean_basin_volumes_Å3": {"Mg": 7.3, "Ga": 31.4, "Al": 15.3}}, "ground_state": {"method": "r²SCAN", "program": "our DFT code", "energy_above_hull_meV_per_atom": 68, "magnetic_order": "none"}, "run_times": {"this_property": ["Our DFT code, r²SCAN single point with Bader charges (14 atoms, 400 k-points): 16 s on 16 vCPUs (AMD EPYC)."]}}